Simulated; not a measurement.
{"formula": "LaTe3", "space_group": "Cmcm", "property": "relaxed structure and ground state", "method": {"name": "B3LYP", "program": "dft", "in_general": "The crystal is relaxed with density functional theory in a plane-wave PAW code, using B3LYP, a hybrid functional that was fitted to molecules, with a fifth of exact exchange, with spin. DFT starts from a learned potential's guess (PET-MAD or PET-OMat) where that lies near the starting structure, and from the starting structure too where the guess goes far. A few collinear magnetic orders are tried wherever a moment survives, and the relaxation keeps the starting symmetry unless such an order lowers it. All this is at 0 K, for perfectly ordered crystals, without zero-point energy, spin–orbit coupling, a Hubbard U or long-range dispersion forces. Here r²SCAN relaxes each crystal first and searches its magnetic orders. B3LYP then relaxes it again on a coarser k-mesh, and its energy is corrected to the usual mesh by the change that r²SCAN shows between the two. In HSE06, where we tested it, that leaves an error of about 2 meV per atom in an insulator, and up to 20 in a metal. Where both functionals give a crystal no moments and a gap of over 0.15 eV, and r²SCAN shows that the coarser mesh displaces its structure, that is corrected in the same way."}, "notes": ["B3LYP began from r²SCAN's result, and ran on a coarser k-mesh. Its energy is corrected to the usual mesh by the change that r²SCAN shows between the two, which in a metal leaves it uncertain by 5 to 20 meV per atom."], "caution": "Some of these results are doubtful; see the notes after them.", "values": {"volume_Å3_per_atom": 43.6, "density_g_per_cm3": 4.97, "formation_energy_eV_per_atom": -1.158, "band_gap_eV": 0.0, "magnetic_order": "none"}, "structure": {"cell": {"a": 4.489, "b": 34.611, "c": 4.49}, "sites": [["La", "4c", 0, 0.1866, 0.25], ["Te", "4c", 0, 0.2855, 0.25], ["Te", "4c", 0, 0.6095, 0.25], ["Te", "4c", 0, 0.8905, 0.25]], "relaxed_in": "B3LYP", "starting_structure": "a calculated one from the Materials Project", "before_relaxation": {"space_group": "Cmcm", "cell": {"a": 4.428, "b": 27.172, "c": 4.431}, "sites": [["La", "4c", 0, 0.1705, 0.25], ["Te", "4c", 0, 0.295, 0.25], ["Te", "4c", 0, 0.5734, 0.25], ["Te", "4c", 0, 0.9265, 0.25]]}}, "notes_on_the_results": {"notes": ["Relaxed LaTe₃: space group Cmcm, 8 atoms in the primitive cell, 43.60 Å³ per atom, 4.97 g/cm³", "Neighbours: La has 9 Te (4 at 3.32, 1 at 3.42 and 4 at 3.49 Å). Te1 has 5 La (4 at 3.32 and 1 at 3.42 Å). Te2 has 4 Te at 3.17 Å and 2 La at 3.49 Å. Te3 has 4 Te at 3.17 Å and 2 La at 3.49 Å.", "The strongest bonds, judged by their lengths, form layers, and the shortest contact between those is Te–Te at 7.91 Å.", "Formation energy: −1.158 eV per atom, from double hcp La (space group P6_3/mmc) and trigonal Te (space group P3_121).", "Magnetism: no moments. No lower state with moments came from a search in r²SCAN.", "r²SCAN had relaxed the crystal to 33.36 Å³ per atom.", "Band gap (B3LYP): none, so it is a metal."], "on_the_method": {"caveats": ["Its layers, chains or molecules are all but unbound in this functional, so its volume probably depends on where the relaxation stopped."]}}, "run_times": {"this_calculation": ["r²SCAN single point, 5 runs (8 atoms): from 10 s (120 k-points, light settings) to 23 s (120 k-points, spin-polarised, light settings) on 4 vCPUs, summing to 70 s.", "r²SCAN single point (8 atoms, 432 k-points): 12 s on 16 vCPUs (Intel Xeon).", "r²SCAN relaxation, 2 runs (8 atoms): 16 s (144 k-points, 8 steps) and 24 s (495 k-points, 7 steps) on 16 vCPUs.", "B3LYP relaxation (8 atoms, 60 k-points, 15 steps): 38 min on 16 vCPUs (AMD EPYC).", "B3LYP relaxation (8 atoms, 72 k-points, 4 steps): 7.7 min on 32 vCPUs (Intel Xeon).", "Together these used 15 vCPU-hours."]}}